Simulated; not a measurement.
{"formula": "Y2B3C2", "space_group": "Cmmm", "property": "phonon-limited electrical resistivity", "method": {"name": "Harmonic phonons and their coupling to the electrons by linear response in r²SCAN, without spin–orbit coupling, and then the Boltzmann equation, whose result our own script scales to the converged plasma energy", "program": "dft", "known_error": "In our tests it gave 0.35 to 1.6 times the measured resistivities of 37 compounds, and typically 0.85 times."}, "notes": ["The mesh of phonons stands for a supercell 15 Å wide. The electrons' smearing of 0.4 eV, with which the phonons were calculated, can hide a weak charge-density wave. For the sums over the Fermi surface, the phonons and their coupling were interpolated onto a much denser mesh.", "The resistivity that is given without an axis is the inverse of the conductivity's mean over directions, the mean free path is a mean too, and the plasma energy a root mean square.", "In our tests on 20 superconductors, λ in r²SCAN was typically 1.5 times the value inferred from experiment."], "caution": "Some of these results are doubtful; see the notes after them.", "structure": {"cell": {"a": 3.395, "b": 13.7, "c": 3.643}, "sites": [["Y", "4i", 0, 0.1361, 0], ["B", "2c", 0.5, 0, 0.5], ["B", "4j", 0, 0.2829, 0.5], ["C", "4j", 0, 0.3953, 0.5]], "relaxed_in": "r²SCAN", "starting_structure": "a measured one from the Crystallography Open Database"}, "values": {"resistivity_300K_microohm_cm": 22, "resistivity_by_axis_300K_microohm_cm": {"a": 22, "b": 16, "c": 31}, "resistivity_rise_300K_percent_per_K": 0.48, "resistivity_77K_microohm_cm": 1.4, "resistivity_of_8nm_wire_along_best_of_three_axes_300K_microohm_cm": 27, "current_weighted_mean_free_path_300K_nm": 7.0, "drude_lifetime_300K_fs": 10, "electronic_thermal_conductivity_by_wiedemann_franz_300K_W_per_m_K": 34, "plasma_energy_eV": 4.7, "plasma_energy_by_axis_eV": {"a": 4.5, "b": 5.5, "c": 4.1}, "root_mean_square_fermi_speed_1e6_m_per_s": 0.59, "states_of_both_spins_at_fermi_level_per_eV_per_atom": 0.3, "electron_phonon_coupling_lambda": 0.53, "transport_electron_phonon_coupling": 0.56, "phonon_energy_below_which_half_of_the_transport_coupling_lies_meV": 46, "phonon_energy_below_which_half_of_the_resistivity_at_77K_lies_meV": 20}, "ground_state": {"method": "r²SCAN", "program": "dft", "energy_above_hull_meV_per_atom": 3, "magnetic_order": "none"}, "notes_on_the_results": {"notes": ["In μΩ cm, the resistivity is 1207 times the transport coupling, λ_tr, over the square of the plasma energy in eV, times 0.77 for how fully 300 K excites the phonons, and times 0.94 for the rest: the current favours the states that scatter least, and the bands change within kT of the Fermi level. The rise with temperature and the value at 77 K are by Ziman's formula, which at 77 K lay 10 to 80% above the full Boltzmann equation in our tests.", "The wire is a square one along b, the best of three directions at right angles, whose walls scatter every electron diffusely. Wires in other directions may differ: in our two tests on cubic metals, they gave up to 7% more in NiAl, and about twice as much in ReO₃.", "The mean free path isn't scaled to the converged plasma energy, and its convergence with the mesh for the Fermi surface wasn't checked. With an eighth of the points on the mesh for the Fermi surface, the resistivity comes out within 1%, and the wire's differs by under 1%. The full mesh's density of states is within 3% of the converged one. The phonons' own mesh wasn't refined. At q = (0, 0, 0.5), q = (0, 1, 0.5) and q = (0.5, 0.5, 0) in the reciprocal axes of the cell that is given, where a distortion would double the primitive cell, the phonons are merely interpolated, so an instability there could be missed."]}, "run_times": {"this_property": ["r²SCAN single point, 2 runs (7 atoms): 4 s (160 k-points) and 9 s (1,050 k-points) on 4 vCPUs (AMD EPYC).", "r²SCAN relaxation (7 atoms, 450 k-points, 3 steps): 9 s on 4 vCPUs (AMD EPYC).", "r²SCAN DFPT electron–phonon coupling with its ground state, Boltzmann resistivity and Eliashberg equations (7 atoms, 288 k-points, 36-point q-mesh, 7,776-point fine k- and q-mesh): 11 min on 60 vCPUs (AMD EPYC).", "Together these used 11 vCPU-hours."]}}